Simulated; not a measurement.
{"formula": "Gd5Si3", "space_group": "P6_3/mcm", "property": "relaxed structure and ground state", "method": {"name": "r²SCAN+rVV10", "program": "dft", "in_general": "The crystal is relaxed with density functional theory in a plane-wave PAW code, using r²SCAN+rVV10, with spin. That is r²SCAN, a meta-GGA functional, with the nonlocal rVV10 term for dispersion forces. DFT starts from a learned potential's guess (PET-MAD or PET-OMat) where that lies near the starting structure, and from the starting structure too where the guess goes far. A few collinear magnetic orders are tried wherever a moment survives, and the relaxation keeps the starting symmetry unless such an order lowers it. All this is at 0 K, for perfectly ordered crystals, without zero-point energy, spin–orbit coupling or a Hubbard U."}, "values": {"volume_Å3_per_atom": 25.25, "density_g_per_cm3": 7.16, "formation_energy_eV_per_atom": -0.746, "cohesive_energy_eV_per_atom": 5.23, "band_gap_eV": 0.0, "magnetic_order": "ferromagnetic", "net_spin_moment_μB_per_formula_unit": 38.01, "largest_atomic_spin_moment_μB": 7.31}, "structure": {"cell": {"a": 8.588, "c": 6.325}, "sites": [["Gd", "4d", "1/3", "2/3", 0], ["Gd", "6g", 0.2609, 0, 0.25], ["Si", "6g", 0.6159, 0, 0.25]], "relaxed_in": "r²SCAN+rVV10", "starting_structure": "a measured one from the Crystallography Open Database", "before_relaxation": {"space_group": "P6_3/mcm", "cell": {"a": 8.513, "c": 6.421}, "sites": [["Gd", "4d", "1/3", "2/3", 0], ["Gd", "6g", 0.2424, 0, 0.25], ["Si", "6g", 0.6044, 0, 0.25]]}}, "measured": ["Measured at an unlisted temperature: a = 8.513 Å and c = 6.421 Å (Journal of Solid State Chemistry 177, 415, 2004; COD 1533596). The relaxed volume is 0.2% larger. In the measured cell, the relaxed fractional coordinates put every atom within 0.16 Å of its measured place."], "notes_on_the_results": {"notes": ["Relaxed Gd₅Si₃: space group P6_3/mcm, 16 atoms in the primitive cell, 25.25 Å³ per atom, 7.16 g/cm³", "Neighbours: Gd1 has 6 Si at 3.10 Å and 8 Gd (2 at 3.16 and 6 at 3.59 Å). Gd2 has 5 Si (2 at 2.92, 1 at 3.05 and 2 at 3.33 Å) and 4 Gd at 3.59 Å. Si has 9 Gd at 2.92 to 3.33 Å. The shortest Si–Si distance is 3.74 Å.", "Formation energy: −0.746 eV per atom, from ferromagnetic hcp Gd (space group P6_3/mmc) and Si (space group Fd-3m).", "Cohesive energy: 5.23 eV per atom, from free atoms. The elements' own are Gd 4.29, Si 4.82. The calculated values leave out spin–orbit coupling, which hardly changes the cohesive energy of this crystal. That estimate has only the changes in the elements' own cohesive energies.", "Magnetism: ferromagnetic, with a net moment of 38.01 μB per formula unit (μ₀M = 2.193 T). The moments within atomic spheres, whose radii are about 0.4 of each atom's shortest bond and so grow with it, are Gd1 7.31, Gd2 7.23, Si −0.18 μB.", "This is the lowest state found from ten collinear starts. On the structure relaxed from parallel spins, rougher runs with fewer k-points give the states these energies in meV per Gd, by the share of pairs that are opposed: parallel, 0; half of Gd1–Gd1 at 3.16 Å, 1/4 of Gd1–Gd2 at 3.59 Å and 1/3 of Gd2–Gd2 at 3.88 Å, +49; none of Gd1–Gd1 at 3.16 Å, 1/3 of Gd1–Gd2 at 3.59 Å and 2/3 of Gd2–Gd2 at 3.88 Å, +53; all of Gd1–Gd1 at 3.16 Å, half of Gd1–Gd2 at 3.59 Å and 2/3 of Gd2–Gd2 at 3.88 Å, +82. With each relaxed and with the full k-points, the best other state lies 34 meV per Gd higher. The list leaves out further states, from +90 up.", "Band gap (r²SCAN+rVV10): none, as the valence and conduction bands overlap, by at least 0.57 eV. The density of states at the Fermi level, averaged over about 0.1 eV, is 0.27 per eV per atom. Its spin polarisation is 91%, in favour of the majority spin."]}, "run_times": {"this_calculation": ["r²SCAN+rVV10 single point (16 atoms, 36 k-points, spin-polarised): 20 s on 4 vCPUs (AMD EPYC).", "r²SCAN+rVV10 single point, 12 runs (spin-polarised): from 10 s (16 atoms, 96 k-points, light settings) to 60 s (32 atoms, 144 k-points) on 16 vCPUs, summing to 5.8 min.", "r²SCAN+rVV10 relaxation, 2 runs (spin-polarised, 6 steps): 26 s (16 atoms, 150 k-points) and 1.9 min (32 atoms, 75 k-points) on 16 vCPUs.", "r²SCAN+rVV10 single point with band energies, 4 runs (16 atoms, 288 k-points, spin-polarised): from 24 s (bands at 9 k-points) to 57 s (bands at 78 k-points) on 16 vCPUs, summing to 2.6 min.", "Together these used 2.9 vCPU-hours."]}}